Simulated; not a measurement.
{"formula": "Ti3Mn3GeSi2", "space_group": "P-62m", "property": "Bader charges", "method": {"name": "r²SCAN, with Bader's analysis of the density", "program": "our DFT code", "known_error": "In our tests on over 100 crystals, our DFT code's and VASP's mean charges of an element differed by 0.01 e in the median, and by about 0.3 e at most, in perchlorates, where our DFT code's match a calculation with all the electrons."}, "notes": ["A Bader charge is not an oxidation state: in a salt it's usually smaller, and in an alloy it also counts how the atoms share the space.", "Our own script averages the atoms' charges, and gives any maximum of the density on a bond between two like atoms of a non-metal or metalloid to those atoms.", "Electrons between the atoms, as in an electride, count as an atom's unless the density has a maximum there.", "The remaining notes are on the crystal's structure and ground state.", "r²SCAN can give a metal moments that are too large, or that the real one lacks, and can choose the wrong order.", "r²SCAN's large moments on Mn made several metals' volumes over 5% too large in our tests."], "structure": {"cell": {"a": 6.541, "c": 3.567}, "sites": [["Ti", "3f", 0.416, 0, 0], ["Mn", "3g", 0.7417, 0, 0.5], ["Ge", "1a", 0, 0, 0], ["Si", "2d", "1/3", "2/3", 0.5]], "relaxed_in": "r²SCAN", "starting_structure": "a calculated one from the Open Quantum Materials Database"}, "values": {"mean_charges_e": {"Ti": 1.3, "Mn": 0.13, "Ge": -1.27, "Si": -1.52}, "mean_basin_volumes_Å3": {"Ti": 10.8, "Mn": 13.5, "Ge": 18.8, "Si": 20.2}}, "ground_state": {"method": "r²SCAN", "program": "our DFT code", "energy_above_hull_meV_per_atom": 26, "magnetic_order": "ferrimagnetic"}, "run_times": {"this_property": ["Our DFT code, r²SCAN single point with Bader charges (9 atoms, 896 k-points, spin-polarised): 1.8 min on 4 vCPUs (AMD EPYC)."]}}